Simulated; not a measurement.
{"formula": "Pb(OH)I", "space_group": "Pnma", "property": "dielectric response", "method": {"name": "r²SCAN perturbation theory, at 0 K", "program": "dft", "known_error": "In our tests of r²SCAN on salts of Pb or Bi, without spin–orbit coupling, the static permittivity was typically 17% from the measured one and up to 68% (12 crystals), and no electronic permittivity under 10 was compared with a measurement, but no tested crystal was molecular or hydrogen-bonded."}, "notes": ["Harmonic stretches of bonds to H lie several per cent above the real ones.", "Any group that turns in the real crystal, and would add to the static permittivity, is held here in one orientation.", "The indices and the reflectance, at normal incidence, hold well below the gap and above the vibrations, and the polarisability is by Clausius and Mossotti's relation. A single permittivity is a mean over directions, and the single index and the reflectance follow from the mean electronic permittivity. The principal indices are listed lowest first, and the birefringence is their spread.", "Tensors have x along a and y in the plane of a and b, and a Born tensor is that of the atom at its site's listed position, with a row for each direction of the field.", "The listed frequencies are harmonic, at Γ and transverse, with each degenerate set given once. Stability away from Γ wasn't calculated.", "The remaining notes are on the crystal's structure and ground state.", "The gap in r²SCAN is typically 20 to 30% too narrow, by our tests.", "With spin–orbit coupling a gap in r²SCAN is usually too narrow, so it needn't be nearer the real one than the gap without."], "structure": {"cell": {"a": 7.915, "b": 4.233, "c": 10.557}, "sites": [["Pb", "4c", 0.1803, 0.25, 0.0794], ["O", "4c", 0.3858, 0.25, 0.4656], ["H", "4c", 0.3146, 0.25, 0.3911], ["I", "4c", 0.4483, 0.25, 0.8189]], "relaxed_in": "r²SCAN", "starting_structure": "a measured one from the Crystallography Open Database"}, "values": {"static_permittivity": 25.2, "electronic_permittivity": 5.37, "ionic_permittivity": 19.8, "refractive_index": 2.32, "principal_refractive_indices": [2.261, 2.325, 2.364], "birefringence": 0.103, "reflectance_below_the_gap": 0.158, "electronic_polarisability_Å3_per_formula_unit": 12.5, "static_permittivity_tensor": [[15.6, 0, 0], [0, 39.9, 0], [0, 0, 20.0]], "electronic_permittivity_tensor": [[5.11, 0, 0], [0, 5.41, 0], [0, 0, 5.59]], "born_charges_e": [{"site": "Pb", "mean": 3.57, "tensor": [[3.4, 0, 0.07], [0, 3.94, 0], [-0.01, 0, 3.37]]}, {"site": "O", "mean": -2.18, "tensor": [[-2.25, 0, 0.49], [0, -2.76, 0], [0.62, 0, -1.52]]}, {"site": "H", "mean": 0.39, "tensor": [[0.43, 0, 0.11], [0, 0.47, 0], [0.11, 0, 0.27]]}, {"site": "I", "mean": -1.78, "tensor": [[-1.58, 0, -0.07], [0, -1.66, 0], [-0.13, 0, -2.11]]}], "infrared_active_frequencies_cm-1": [27, 42, 47, 56, 62, 71, 73, 197, 265, 272, 304, 314, 614, 660, 684, 3721, 3721], "permittivity_that_each_adds": [0.0, 9.89, 1.62, 4.49, 1.11, 0.29, 0.0, 1.43, 0.14, 0.03, 0.16, 0.38, 0.2, 0.08, 0.01, 0.0, 0.0], "other_optical_frequencies_cm-1": [23, 30, 43, 46, 47, 49, 50, 50, 51, 63, 73, 87, 104, 107, 197, 253, 254, 259, 261, 320, 321, 621, 621, 628, 660, 688, 3719, 3721], "highest_polar_longitudinal_frequency_cm-1": 3724}, "ground_state": {"method": "r²SCAN", "program": "dft", "energy_above_hull_meV_per_atom": 0, "magnetic_order": "none"}, "notes_on_the_results": {"notes": ["Of the 19.8 that the ions add to the mean permittivity, 9.89 comes from the vibration at 42 cm⁻¹ (kinetic energy 62% I and 38% Pb), 4.49 from that at 56 cm⁻¹ (62% I and 37% Pb) and 1.62 from that at 47 cm⁻¹ (57% Pb and 40% I). The polar vibrations' mean frequency, weighted by what each adds and taken over inverse squares, is 49 cm⁻¹.", "The lowest optical vibration's kinetic energy is 97% Pb, and the highest one's 94% H.", "The structure's symmetry forbids piezoelectricity."]}, "run_times": {"this_property": ["r²SCAN DFPT Γ-point phonons, permittivity and Born charges with their ground state (16 atoms, 36 k-points, further k-points of its own for the field's response): 45 s on 16 vCPUs (AMD EPYC).", "r²SCAN DFPT Γ-point phonons with their ground state (16 atoms, 120 k-points): 45 s on 16 vCPUs (AMD EPYC).", "Together these used 24 vCPU-minutes."]}}